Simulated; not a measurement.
{"formula": "Rb2MnO4", "space_group": "Pnma", "property": "orbital make-up of the electronic states", "method": {"name": "r²SCAN+U (U = 1.7 eV on Mn), with Löwdin's projections of the states", "program": "our DFT code", "known_error": "In our tests on eleven compounds of Cr to Ni, VASP's U, which acts on other orbitals than our DFT code's, gave the d states 1 to 9 points more of the valence edge, in one made the lowest empty state another band's, and moved the d states' centre up by up to 0.4 eV and the anion's p down by up to 0.6 in the five where those were compared, while another choice of orbitals often changes a share by 10 to 60% of itself."}, "notes": ["Our DFT code projects the states on free atoms' orbitals, made orthogonal by Löwdin's method, and our own script averages over energy, so counts and shares are approximate.", "A shell's centre is the mean energy of the middle 80% of its filled states, over all its element's atoms, and its marks are the means around their 10% and 90% points. Its count includes its share of the bonds, so a formally empty shell has one too.", "What a shell has below the lowest energy that is counted, as in the 2s bands of N, O and F, is left out, so its count can be short.", "Energies are from the valence-band top, and states are counted down to −12 eV, or −17 for Rb 4p. A shell may have gaps between its marks, so its centre is a mean and needn't be a level. Weight in a distant band can pull a mark far out, and the centre too.", "The U lowers the filled states of the shell that it acts on and raises the empty ones, so these figures depend on its size.", "The shares of the highest filled and the lowest empty state are means over any states that are degenerate with them. Those within 0.3 eV can differ, since a flatter band nearby can outweigh that state.", "The rest of the states lies in shells that aren't named, such as most elements' outer s, or in no orbital, as between the atoms. Most metals' empty p shells aren't projected on, so their neighbours' counts and shares take in part of that weight.", "These states are calculated without spin–orbit coupling, which would split Rb 4p.", "The remaining notes are on the crystal's structure and ground state.", "In our tests on oxides, the gap in r²SCAN with a U missed measured ones by 0.5 eV on average, and was about as often too wide as too narrow.", "r²SCAN+U can choose the wrong magnetic order, or give one to a crystal that really has none."], "caution": "The crystal's structure or ground state is in some doubt; see the notes after the results.", "values": {"filled_shells": {"Rb 4p": {"electrons_per_atom": 6.0, "centre_eV": -9.97, "lower_mark_eV": -10.3, "upper_mark_eV": -9.7}, "Mn 3d": {"electrons_per_atom": 4.8, "centre_eV": -5.15, "lower_mark_eV": -5.9, "upper_mark_eV": -3.0}, "O 2p": {"electrons_per_atom": 4.8, "centre_eV": -3.26, "lower_mark_eV": -5.3, "upper_mark_eV": -1.7}}, "shares_within_0.3_eV_of_the_valence_band_top_percent": {"O 2p": 61, "Mn 3d": 35, "the rest": 4}, "shares_within_0.3_eV_of_the_conduction_band_bottom_percent": {"O 2p": 51, "Mn 3d": 45, "the rest": 4}, "shares_of_the_highest_filled_state_percent": {"O 2p": 64, "Mn 3d": 34, "the rest": 2}, "shares_of_the_lowest_empty_state_percent": {"O 2p": 48, "Mn 3d": 46, "the rest": 6}, "other_spins_edge_below_the_valence_band_top_eV": 1.57, "other_spins_edge_above_the_conduction_band_bottom_eV": 0.9, "top_and_bottom_have_opposite_spins": false}, "structure": {"cell": {"a": 7.993, "b": 6.024, "c": 10.67}, "sites": [["Rb", "4c", 0.0163, 0.25, 0.1951], ["Rb", "4c", 0.3338, 0.25, 0.9094], ["Mn", "4c", 0.2661, 0.25, 0.579], ["O", "4c", 0.2066, 0.25, 0.4314], ["O", "4c", 0.4705, 0.25, 0.5848], ["O", "8d", 0.1901, 0.0294, 0.6487]], "relaxed_in": "r²SCAN+U (U = 1.7 eV on Mn)", "starting_structure": "a calculated one from the Materials Project"}, "ground_state": {"method": "r²SCAN+U", "program": "our DFT code", "energy_above_hull_meV_per_atom": 0, "magnetic_order": "ferromagnetic", "kind_of_order_is_decided_in_this_method": false}, "notes_on_the_results": {"notes": ["The highest energy at which Rb 4p holds most of the states is −9.60 eV, and the next band begins 3.50 eV above that.", "The remaining notes are on the crystal's structure and ground state.", "The magnetic order is undecided, since the lowest states are too close to rank with confidence.", "The gap depends on the order: in r²SCAN+U and on the same k-points, another state, with opposed spins and no net moment, has a gap that is 0.27 eV wider.", "The electrons with a U may settle in several states, and this is the lowest that a search found in this cell."]}, "run_times": {"this_property": ["Our DFT code, r²SCAN+U single point with density of states (28 atoms, 60 k-points, 378-point k-mesh for the density of states, spin-polarised): 1.9 min on 16 vCPUs (AMD EPYC)."]}}